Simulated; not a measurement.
{"formula": "C16H17N5O2", "space_group": "Cc", "property": "electric field gradients and quadrupole couplings", "method": {"name": "r²SCAN+rVV10", "program": "dft", "known_error": "In our tests on 74 crystals, 83 quadrupole couplings of various elements lay typically 10% from the measured ones, and within 25% four times in five, though small ones can be far off."}, "notes": ["The gradients are for atoms at rest. Vzz is the tensor's principal value of largest size. A coupling is the size of eQVzz/h, for the isotope's tabulated quadrupole moment Q (Stone, IAEA, INDC(NDS)-0833, 2021). A site's number counts its element's sites in the structure's order.", "Our tests had no ²H, and no ¹⁴N in a molecule. Where water or a CH₃, NH₃ or NH₄ group turns, a measured coupling is an average, and can be far smaller.", "The remaining notes are on the crystal's structure and ground state.", "In a crystal of molecules, the gap in r²SCAN+rVV10 was typically 35 to 45% narrower than by G₀W₀ in our tests."], "caution": "Some of these results are doubtful; see the notes after them.", "values": {"sites": {"C1": {"Vzz_1e21_V_per_m2": 2.9, "asymmetry": 0.95}, "C2": {"Vzz_1e21_V_per_m2": 2.42, "asymmetry": 0.58}, "C3": {"Vzz_1e21_V_per_m2": 0.79, "asymmetry": 0.3}, "C4": {"Vzz_1e21_V_per_m2": -1.67, "asymmetry": 0.61}, "C5": {"Vzz_1e21_V_per_m2": 2.19, "asymmetry": 0.26}, "C6": {"Vzz_1e21_V_per_m2": 2.1, "asymmetry": 0.27}, "C7": {"Vzz_1e21_V_per_m2": -1.68, "asymmetry": 0.59}, "C8": {"Vzz_1e21_V_per_m2": 0.86, "asymmetry": 0.49}, "C9": {"Vzz_1e21_V_per_m2": 2.95, "asymmetry": 0.9}, "C10": {"Vzz_1e21_V_per_m2": 2.56, "asymmetry": 0.58}, "C11": {"Vzz_1e21_V_per_m2": 1.64, "asymmetry": 0.44}, "C12": {"Vzz_1e21_V_per_m2": -3.1, "asymmetry": 0.05}, "C13": {"Vzz_1e21_V_per_m2": 1.33, "asymmetry": 0.29}, "C14": {"Vzz_1e21_V_per_m2": 1.16, "asymmetry": 0.16}, "C15": {"Vzz_1e21_V_per_m2": -3.09, "asymmetry": 0.05}, "C16": {"Vzz_1e21_V_per_m2": 1.5, "asymmetry": 0.27}, "H1": {"Vzz_1e21_V_per_m2": 2.79, "asymmetry": 0.02, "isotope": "2H", "quadrupole_coupling_size_MHz": 0.193, "highest_NQR_line_MHz": 0.146}, "H2": {"Vzz_1e21_V_per_m2": 3.04, "asymmetry": 0.05, "isotope": "2H", "quadrupole_coupling_size_MHz": 0.21, "highest_NQR_line_MHz": 0.16}, "H3": {"Vzz_1e21_V_per_m2": 2.85, "asymmetry": 0.03, "isotope": "2H", "quadrupole_coupling_size_MHz": 0.197, "highest_NQR_line_MHz": 0.149}, "H4": {"Vzz_1e21_V_per_m2": 2.8, "asymmetry": 0.02, "isotope": "2H", "quadrupole_coupling_size_MHz": 0.194, "highest_NQR_line_MHz": 0.146}, "H5": {"Vzz_1e21_V_per_m2": 3.19, "asymmetry": 0.07, "isotope": "2H", "quadrupole_coupling_size_MHz": 0.221, "highest_NQR_line_MHz": 0.169}, "H6": {"Vzz_1e21_V_per_m2": 2.88, "asymmetry": 0.03, "isotope": "2H", "quadrupole_coupling_size_MHz": 0.199, "highest_NQR_line_MHz": 0.151}, "H7": {"Vzz_1e21_V_per_m2": 3.0, "asymmetry": 0.05, "isotope": "2H", "quadrupole_coupling_size_MHz": 0.207, "highest_NQR_line_MHz": 0.158}, "H8": {"Vzz_1e21_V_per_m2": 2.76, "asymmetry": 0.03, "isotope": "2H", "quadrupole_coupling_size_MHz": 0.19, "highest_NQR_line_MHz": 0.144}, "H9": {"Vzz_1e21_V_per_m2": 2.72, "asymmetry": 0.03, "isotope": "2H", "quadrupole_coupling_size_MHz": 0.188, "highest_NQR_line_MHz": 0.143}, "H10": {"Vzz_1e21_V_per_m2": 2.73, "asymmetry": 0.03, "isotope": "2H", "quadrupole_coupling_size_MHz": 0.189, "highest_NQR_line_MHz": 0.143}, "H11": {"Vzz_1e21_V_per_m2": 2.87, "asymmetry": 0.07, "isotope": "2H", "quadrupole_coupling_size_MHz": 0.198, "highest_NQR_line_MHz": 0.152}, "H12": {"Vzz_1e21_V_per_m2": 2.76, "asymmetry": 0.03, "isotope": "2H", "quadrupole_coupling_size_MHz": 0.191, "highest_NQR_line_MHz": 0.145}, "H13": {"Vzz_1e21_V_per_m2": 2.82, "asymmetry": 0.03, "isotope": "2H", "quadrupole_coupling_size_MHz": 0.195, "highest_NQR_line_MHz": 0.148}, "H14": {"Vzz_1e21_V_per_m2": 2.81, "asymmetry": 0.03, "isotope": "2H", "quadrupole_coupling_size_MHz": 0.194, "highest_NQR_line_MHz": 0.147}, "H15": {"Vzz_1e21_V_per_m2": 2.77, "asymmetry": 0.04, "isotope": "2H", "quadrupole_coupling_size_MHz": 0.192, "highest_NQR_line_MHz": 0.146}, "H16": {"Vzz_1e21_V_per_m2": 2.95, "asymmetry": 0.06, "isotope": "2H", "quadrupole_coupling_size_MHz": 0.204, "highest_NQR_line_MHz": 0.156}, "H17": {"Vzz_1e21_V_per_m2": 2.8, "asymmetry": 0.03, "isotope": "2H", "quadrupole_coupling_size_MHz": 0.194, "highest_NQR_line_MHz": 0.147}, "O1": {"Vzz_1e21_V_per_m2": -15.9, "asymmetry": 0.1, "isotope": "17O", "quadrupole_coupling_size_MHz": 9.81, "highest_NQR_line_MHz": 2.94}, "O2": {"Vzz_1e21_V_per_m2": -15.8, "asymmetry": 0.09, "isotope": "17O", "quadrupole_coupling_size_MHz": 9.78, "highest_NQR_line_MHz": 2.93}, "N1": {"Vzz_1e21_V_per_m2": 8.9, "asymmetry": 0.87, "Vzz_axis": "at 57° to its shortest bond (to C)", "isotope": "14N", "quadrupole_coupling_size_MHz": 4.4, "highest_NQR_line_MHz": 4.26}, "N2": {"Vzz_1e21_V_per_m2": -3.72, "asymmetry": 0.93, "Vzz_axis": "at 90° to the line to its nearest atom, an H", "isotope": "14N", "quadrupole_coupling_size_MHz": 1.84, "highest_NQR_line_MHz": 1.8}, "N3": {"Vzz_1e21_V_per_m2": 8.93, "asymmetry": 0.85, "Vzz_axis": "at 57° to its shortest bond (to C)", "isotope": "14N", "quadrupole_coupling_size_MHz": 4.41, "highest_NQR_line_MHz": 4.24}, "N4": {"Vzz_1e21_V_per_m2": -6.81, "asymmetry": 0.47, "Vzz_axis": "at 89° to its shortest bond (to N)", "isotope": "14N", "quadrupole_coupling_size_MHz": 3.37, "highest_NQR_line_MHz": 2.92}, "N5": {"Vzz_1e21_V_per_m2": -6.65, "asymmetry": 0.47, "Vzz_axis": "at 90° to its shortest bond (to N)", "isotope": "14N", "quadrupole_coupling_size_MHz": 3.28, "highest_NQR_line_MHz": 2.85}}}, "structure": {"cell": {"a": 18.307, "b": 4.709, "c": 16.681, "beta": 95.64}, "sites": [["C", "4a", 0, -0.0298, 0], ["C", "4a", 0.0124, 0.4041, 0.8328], ["C", "4a", 0.0523, 0.3833, 0.2877], ["C", "4a", 0.0649, 0.0268, 0.0556], ["C", "4a", 0.0812, 0.123, 0.6276], ["C", "4a", 0.1473, -0.0181, 0.1639], ["C", "4a", 0.1704, 0.1956, 0.1137], ["C", "4a", 0.2143, 0.0401, 0.3958], ["C", "4a", 0.2388, 0.3533, 0.1306], ["C", "4a", 0.2464, 0.1678, 0.4726], ["C", "4a", 0.3138, 0.097, 0.5173], ["C", "4a", 0.3207, 0.2741, 0.5825], ["C", "4a", 0.3639, 0.4134, 0.8746], ["C", "4a", 0.382, 0.2895, 0.647], ["C", "4a", 0.4289, 0.403, 0.3697], ["C", "4a", 0.4434, 0.2221, 0.3089], ["H", "4a", 0.055, 0.1778, 0.3182], ["H", "4a", 0.0477, 0.2901, 0.6484], ["H", "4a", 0.0246, 0.6515, 0.7278], ["H", "4a", 0.1086, 0.4508, 0.2817], ["H", "4a", 0.1227, 0.3564, 1.0024], ["H", "4a", 0.1582, 0.1132, 0.3817], ["H", "4a", 0.177, 0.084, 0.7199], ["H", "4a", 0.2139, 0.1914, 0.9003], ["H", "4a", 0.2464, 0.0982, 0.3462], ["H", "4a", 0.3248, 0.5423, 0.3225], ["H", "4a", 0.3534, 0.0608, 0.004], ["H", "4a", 0.3787, 0.1889, 0.8747], ["H", "4a", 0.3638, 0.2512, 0.7063], ["H", "4a", 0.338, 0.4538, 0.9296], ["H", "4a", 0.4221, 0.1282, 0.634], ["H", "4a", 0.4077, 0.1858, 0.2547], ["H", "4a", 0.4086, 0.4972, 0.6484], ["O", "4a", 0.2791, 0.3085, 0.1922], ["O", "4a", 0.4554, 0.2915, 0.0163], ["N", "4a", 0.0398, 0.3094, 0.9041], ["N", "4a", 0.1195, 0.2188, 0.0489], ["N", "4a", 0.2129, 0.3762, 0.5074], ["N", "4a", 0.2584, 0.4425, 0.5754], ["N", "4a", 0.4886, 0.3794, 0.4271]], "relaxed_in": "r²SCAN+rVV10", "starting_structure": "a measured one from the Crystallography Open Database"}, "ground_state": {"method": "r²SCAN+rVV10", "program": "dft", "energy_above_hull_meV_per_atom": 209, "magnetic_order": "none"}, "notes_on_the_results": {"notes": ["By Löwdin's projections, N1's p orbital along the axis of Vzz holds 0.97 electrons, and the two across it 1.42 each on average; N3's p orbital along the axis of Vzz holds 0.97 electrons, and the two across it 1.42 each on average; N4's p orbital along the axis of Vzz holds 1.49 electrons, and the two across it 1.14 each on average. These counts move charge from anions to cations, so they compare only between sites with like neighbours, and to about 0.03 electron. In our tests such counts followed large changes of a gradient, but not always those of about 10%.", "Where the asymmetry is near 1, Vzz's sign and axis say little.", "The remaining notes are on the crystal's structure and ground state.", "Its volume ends 8% smaller and its cell's c ends 8% shorter than in the measured structure from which it began. The calculation leaves out thermal and zero-point expansion."]}, "run_times": {"this_property": ["r²SCAN+rVV10 single point with electric field gradients (80 atoms, 80 k-points): 42 s on 16 vCPUs (Intel Xeon).", "r²SCAN+rVV10 single point (80 atoms, 80 k-points): 86 s on 16 vCPUs (Intel Xeon).", "Together these used 34 vCPU-minutes."]}}